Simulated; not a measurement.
{"formula": "Cs3HgH5", "space_group": "I4/mcm", "property": "orbital make-up of the electronic states", "method": {"name": "r²SCAN, with Löwdin's projections of the states", "program": "our DFT code", "known_error": "In our tests on 61 crystals, our DFT code and VASP agreed within 0.05 eV on a centre and 1 point on a share nine times in ten, but another choice of orbitals often changes a share by 10 to 60% of itself, and typically moves a centre by 0.1 eV, or by 0.3 for an early metal's d and 0.7 for a metal's p."}, "notes": ["Our DFT code projects the states on free atoms' orbitals, made orthogonal by Löwdin's method, and our own script averages over energy, so counts and shares are approximate.", "A shell's centre is the mean energy of the middle 80% of its filled states, over all its element's atoms, and its marks are the means around their 10% and 90% points. Its count includes its share of the bonds, so a formally empty shell has one too.", "Energies are from the valence-band top, and states are counted down to −12 eV, or −17 for Cs 5p and Hg 5d. A shell may have gaps between its marks, so its centre is a mean and needn't be a level. Weight in a distant band can pull a mark far out, and the centre too.", "The shares of the highest filled and the lowest empty state are means over any states that are degenerate with them. Those within 0.3 eV can differ, since a flatter band nearby can outweigh that state.", "The empty d shell of Cs isn't projected on, so the other atoms' shares take in part of that weight.", "These states are calculated without spin–orbit coupling, which would split Cs 5p and Hg 5d.", "The remaining notes are on the crystal's structure and ground state.", "The gap in r²SCAN is typically 20 to 30% too narrow, by our tests."], "caution": "Some of these results are doubtful; see the notes after them.", "values": {"filled_shells": {"Cs 5p": {"electrons_per_atom": 6.0, "centre_eV": -8.58, "lower_mark_eV": -9.0, "upper_mark_eV": -8.2}, "Hg 5d": {"electrons_per_atom": 9.9, "centre_eV": -6.51, "lower_mark_eV": -6.9, "upper_mark_eV": -4.7}, "H 1s": {"electrons_per_atom": 1.6, "centre_eV": -1.97, "lower_mark_eV": -6.5, "upper_mark_eV": -0.6}}, "shares_within_0.3_eV_of_the_valence_band_top_percent": {"H 1s": 86, "the rest": 14}, "shares_within_0.3_eV_of_the_conduction_band_bottom_percent": {"H 1s": 4, "the rest": 95}, "shares_of_the_highest_filled_state_percent": {"H 1s": 92, "the rest": 8}, "shares_of_the_lowest_empty_state_percent": {"H 1s": 2, "the rest": 98}}, "structure": {"cell": {"a": 8.395, "c": 12.651}, "sites": [["Cs", "4a", 0, 0, 0.25], ["Cs", "8h", 0.1804, 0.6804, 0], ["Hg", "4b", 0, 0.5, 0.25], ["H", "4c", 0, 0, 0], ["H", "16l", 0.1219, 0.6219, 0.3351]], "relaxed_in": "r²SCAN", "starting_structure": "a calculated one from the Alexandria database"}, "ground_state": {"method": "r²SCAN", "program": "our DFT code", "energy_above_hull_meV_per_atom": 0, "magnetic_order": "none"}, "notes_on_the_results": {"notes": ["The highest energy at which Cs 5p holds most of the states is −8.21 eV, and the next band begins 1.25 eV above that.", "The rest of the states lies in shells that aren't named, such as most elements' outer s, or in no orbital, as between the atoms. At the conduction-band bottom it is so large that the named shells are a poor description. Most metals' empty p shells aren't projected on, so their neighbours' counts and shares take in part of that weight."]}, "run_times": {"this_property": ["Our DFT code, r²SCAN single point with density of states (18 atoms, 4×4×4 k-mesh, 9×9×9 k-mesh for the density of states): 24 s on 16 vCPUs (Intel Xeon)."]}}